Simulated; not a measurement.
{"formula": "SrLaGaO4", "space_group": "I4mm", "property": "point defect", "of": {"defect": "F on O's site", "site": ["O", "2a", 0, 0, 0.8068]}, "method": {"name": "HSE06 supercell at one k-point, with the atoms held where r²SCAN left them after a search in PBEsol, and corrected for its size", "program": "VASP 6.6.1, with our DFT code for the band gap and the permittivities, and pydefect 0.10.1 for the correction"}, "notes": ["Only the nearest neighbours are listed, so longer bonds may be left out.", "The remaining notes are on the crystal's structure and ground state.", "The gap in r²SCAN is typically 20 to 30% too narrow, by our tests."], "caution": "Some of these results are doubtful; see the notes after them.", "structure": {"cell": {"a": 3.849, "c": 12.575}, "sites": [["Sr", "2a", 0, 0, 0], ["La", "2a", 0, 0, 0.2836], ["Ga", "2a", 0, 0, 0.6353], ["O", "2a", 0, 0, 0.4739], ["O", "2a", 0, 0, 0.8068], ["O", "4b", 0, 0.5, 0.147]], "relaxed_in": "r²SCAN", "starting_structure": "a calculated one from the Materials Project"}, "values": {"host_band_gap_eV": 4.79, "stable_charges": [1, 0], "further_charges_may_be_stable": true, "transition_levels": [{"charges": "+1/0", "above_valence_band_eV": 4.77, "below_conduction_band_eV": 0.01, "kind": "shallow donor"}]}, "ground_state": {"method": "r²SCAN", "program": "our DFT code", "energy_above_hull_meV_per_atom": 0, "magnetic_order": "none"}, "notes_on_the_results": {"notes": ["Charges from +1 to −1 were calculated, in a supercell of 63 atoms whose images lie 10.3 Å apart. There, at one mean-value k-point, away from Γ, VASP relaxed ten defect structures with PBEsol, and then, with r²SCAN, the best at each charge that the defect held. A relaxation stops, often at its first step in the second functional, once it is predicted to gain under 4 meV more in the first or 8 meV in the second, and that gain is counted. One that runs out of steps may have up to 50 meV left. The size correction (after Kumagai and Oba) uses a static permittivity of 21 to 29 by axis. Of three sites it is on the one that is lowest at a charge of +1, by 0.17 and 0.63 eV in PBEsol. Its other charges were started only there, and on another site its levels may differ.", "VASP then ran HSE06 on two of the defect's structures and on the perfect cell, with the atoms held. Those are the states that were stable in r²SCAN or might become so, and the hybrid hasn't tested any other charge. The valence-band top is the perfect cell's highest level, moved by r²SCAN's step from its k-point to the true top, and the gap of 4.8 eV is HSE06's by our DFT code.", "As the Fermi level rises through the gap, the defect's charge goes from +1 to 0. (+1/0) is shallow: no deeper state of its electron was found, and a hydrogen-like model with a calculated band mass of 0.68 free-electron masses binds it by roughly 0.013 eV. No negative state was found to be stable in the gap.", "Counting from the valence-band top, the study from r²SCAN's energies, in the same gap, has (+1/0) shallow, about 0.013 eV from the conduction-band bottom by a hydrogen-like model.", "At a charge of +1, it has 1 Sr at 2.36 Å, 1 Ga at 2.45 Å, 4 O at 2.81 Å and 4 La at 2.83 Å, where O had 1 Ga at 2.16 Å, 1 Sr at 2.43 Å, 4 La at 2.74 Å and 4 O at 2.78 Å.", "In HSE06 some of the charge is in a band at a charge of 0, so that state is left out.", "Much of the conduction-band bottom lies on La, whose 4f levels r²SCAN misplaces, so the defect's levels are less sure than usual. At a charge of −1 the extra electrons spread widely from each of the search's usual starting structures that settled in PBEsol, whose conduction band lies too low. So three distorted starting structures were relaxed again at a k-point where that band lies 0.27 eV higher. None gave a settled structure with those electrons localised in the gap. A DX centre isn't ruled out.", "These further numbers aren't settled. A state at a charge of 0 isn't counted, since some of the charge is in a band. If it is counted, then by HSE06's own states, at +1 and 0, (+1/0) lies 0.26 eV inside the conduction band. The energy of so spread an electron depends on the cell. At its one k-point, the perfect crystal's lowest empty level lies 0.61 eV above the conduction-band bottom, and the electron gains up to 0.16 eV by exchange with itself.", "A shallow level's depth isn't the hybrid's own, since the model takes its mass and permittivity from the study in r²SCAN. HSE06 often makes so wide a gap too narrow, by a few tenths of an eV or, in the widest, by over 2 eV, so levels may lie further from one edge or both than is given, and one just inside the true gap may be missed."], "on_the_method": {"known_error": "Twenty donors' levels were 0.13 eV from measured ones on average, but the eight deeper than 0.1 eV were 0.3 off and the worst 1.2."}}, "run_times": {"this_property": ["Our DFT code, r²SCAN single point (7 atoms, 100 k-points): 5 s on 4 vCPUs (Intel Xeon).", "Our DFT code, HSE06 single point with band energies (7 atoms, 75 k-points, bands at 4 k-points): 23 s on 16 vCPUs (Intel Xeon).", "Our DFT code, r²SCAN single point with band energies (7 atoms, 243 k-points, bands at 4 k-points): 5 s on 4 vCPUs (Intel Xeon).", "Our DFT code, r²SCAN DFPT Γ-point phonons, permittivity and Born charges with their ground state (7 atoms, 100 k-points, further k-points of its own for the field's response): 29 s on 4 vCPUs (AMD EPYC).", "pydefect, finite-size charge corrections, 11 runs: 2 to 5 s each on 4 vCPUs, summing to 34 s.", "Its runs, timed or not, include those on the perfect crystal, and the semilocal search for the defect's structures."]}}